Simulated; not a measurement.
{"formula": "NaCa2SbO", "space_group": "P4/mmm", "property": "orbital make-up of the electronic states", "method": {"name": "r²SCAN, with Löwdin's projections of the states", "program": "our DFT code", "known_error": "In our tests on 61 crystals, our DFT code and VASP agreed within 0.05 eV on a centre and 1 point on a share nine times in ten, but another choice of orbitals often changes a share by 10 to 60% of itself, and typically moves a centre by 0.1 eV, or by 0.3 for an early metal's d and 0.7 for a metal's p."}, "notes": ["Our DFT code projects the states on free atoms' orbitals, made orthogonal by Löwdin's method, and our own script averages over energy, so counts and shares are approximate.", "A shell's centre is the mean energy of the middle 80% of its filled states, over all its element's atoms, and its marks are the means around their 10% and 90% points. Its count includes its share of the bonds, so a formally empty shell has one too.", "What a shell has below the lowest energy that is counted, as in the 2s bands of N, O and F, is left out, so its count can be short.", "Energies are from the valence-band top, and states are counted down to −12 eV, or −17 for Sb 5s. A shell may have gaps between its marks, so its centre is a mean and needn't be a level. Weight in a distant band can pull a mark far out, and the centre too.", "The shares of the highest filled and the lowest empty state are means over any states that are degenerate with them. Those within 0.3 eV can differ, since a flatter band nearby can outweigh that state.", "The rest of the states lies in shells that aren't named, such as most elements' outer s, or in no orbital, as between the atoms. Most metals' empty p shells aren't projected on, so their neighbours' counts and shares take in part of that weight.", "The empty d shell of Ca is projected on for the shares, and not for the counts.", "The d shell of Ca is wide enough to take in part of the neighbours' states, so its weight in the filled states can be too high.", "These states are calculated without spin–orbit coupling, which would split Sb 5p.", "The remaining notes are on the crystal's structure and ground state.", "With spin–orbit coupling a gap in r²SCAN is usually too narrow, so it needn't be nearer the real one than the gap without."], "caution": "The crystal's structure or ground state is in some doubt; see the notes after the results.", "values": {"filled_shells": {"Sb 5s": {"electrons_per_atom": 1.7, "centre_eV": -8.27, "lower_mark_eV": -8.5, "upper_mark_eV": -7.6}, "Sb 5p": {"electrons_per_atom": 4.9, "centre_eV": -1.31, "lower_mark_eV": -2.5, "upper_mark_eV": -0.6}, "O 2p": {"electrons_per_atom": 5.4, "centre_eV": -3.14, "lower_mark_eV": -3.7, "upper_mark_eV": -2.3}}, "shares_within_0.3_eV_of_the_valence_band_top_percent": {"Sb 5p": 84, "Ca 3d": 8, "O 2p": 5, "the rest": 3}, "shares_within_0.3_eV_of_the_conduction_band_bottom_percent": {"Ca 3d": 83, "Sb 5p": 5, "Sb 5s": 1, "the rest": 11}, "shares_of_the_highest_filled_state_percent": {"Sb 5p": 92, "O 2p": 6, "the rest": 2}, "shares_of_the_lowest_empty_state_percent": {"Ca 3d": 88, "the rest": 12}}, "structure": {"cell": {"a": 4.77, "c": 4.652}, "sites": [["Na", "1a", 0, 0, 0], ["Ca", "2e", 0, 0.5, 0.5], ["Sb", "1c", 0.5, 0.5, 0], ["O", "1b", 0, 0, 0.5]], "relaxed_in": "r²SCAN", "starting_structure": "a calculated one from the Alexandria database"}, "ground_state": {"method": "r²SCAN", "program": "our DFT code", "energy_above_hull_meV_per_atom": 36, "magnetic_order": "none"}, "notes_on_the_results": {"notes": ["The remaining notes are on the crystal's structure and ground state.", "Without spin–orbit coupling, a narrow gap in r²SCAN of a compound of Sb, Te, Hg or Tl can be too wide as well as too narrow."]}, "run_times": {"this_property": ["Our DFT code, r²SCAN single point with density of states, 2 runs (5 atoms, 6×6×6 k-mesh, 12×12×12 k-mesh for the density of states): 28 to 29 s each on 4 vCPUs (Intel Xeon).", "Of these, the runs added for the analysis of the shells (methods run: r²SCAN) used 1.9 vCPU-minutes.", "Of these, the runs added for the analysis of the band edges (methods run: r²SCAN) used 1.9 vCPU-minutes.", "A calculation may also rest on runs that weren't added for it."]}}